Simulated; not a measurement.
{"formula": "HgCrO4", "space_group": "P2_1/c", "property": "elastic stiffness", "method": {"name": "r²SCAN, from the stresses under strains of about 1% with the atoms relaxed, at 0 K", "program": "dft", "known_error": "In our tests of r²SCAN on semiconductors and insulators without moments, the bulk modulus was typically 6% from the measured one (167 crystals), and the shear modulus 4%, mostly too high (57)."}, "notes": ["The constants are the independent ones, in Voigt's notation, with x along a and y in the plane of a and b.", "The first three moduli are a polycrystal's, as Hill's means of Reuss's and Voigt's bounds, and they give the sound speeds and the Debye temperature. The hydrostatic bulk modulus is a single crystal's, in the limit of zero pressure. The minimum conductivity is Cahill's estimate of what vibrations alone would carry in the same solid fully disordered, at high temperature, and isn't the crystal's.", "An elastically stable crystal can still have unstable vibrations.", "The values leave out spin–orbit coupling.", "The remaining notes are on the crystal's structure and ground state.", "The gap in r²SCAN is typically 20 to 30% too narrow, by our tests."], "structure": {"cell": {"a": 5.502, "b": 8.553, "c": 8.868, "beta": 123.84}, "sites": [["Hg", "4e", 0.0898, 0.0376, 0.3372], ["Cr", "4e", 0.386, 0.6885, 0.6628], ["O", "4e", 0.1991, 0.6417, 0.1083], ["O", "4e", 0.2294, 0.5723, 0.4929], ["O", "4e", 0.2819, 0.2212, 0.7782], ["O", "4e", 0.4003, 0.6089, 0.841]], "relaxed_in": "r²SCAN", "starting_structure": "a calculated one from the Materials Project"}, "values": {"bulk_modulus_GPa": 28.4, "shear_modulus_GPa": 14.9, "young_modulus_GPa": 38.0, "poisson_ratio": 0.28, "elastically_stable": true, "elastic_constants_GPa": {"C11": 55.8, "C12": 32.3, "C13": 17.8, "C22": 45.7, "C23": 10.5, "C33": 44.6, "C44": 13.0, "C55": 16.4, "C66": 21.3, "C15": -5.3, "C25": -4.2, "C35": -1.0, "C46": 2.1}, "density_g_per_cm3": 6.07, "hydrostatic_bulk_modulus_GPa": 27.1, "bulk_modulus_bounds_GPa": [27.1, 29.7], "shear_modulus_bounds_GPa": [14.0, 15.8], "universal_anisotropy_index": 0.77, "bulk_over_shear_modulus": 1.9, "young_moduli_along_x_y_z_GPa": [30.1, 26.9, 38.9], "linear_compressibilities_along_x_y_z_per_TPa": [3.89, 15.7, 17.3], "longitudinal_sound_speed_km_per_s": 2.82, "transverse_sound_speed_km_per_s": 1.57, "mean_sound_speed_km_per_s": 1.75, "debye_temperature_K": 213, "minimum_lattice_thermal_conductivity_W_per_m_K": 0.56}, "measured": ["Measured: density 6.14 g/cm³."], "ground_state": {"method": "r²SCAN", "program": "dft", "energy_above_hull_meV_per_atom": 0, "magnetic_order": "none"}, "run_times": {"this_property": ["r²SCAN relaxation in a fixed cell for the elastic constants, 9 runs (24 atoms, 60 k-points): from 12 s (1 step) to 74 s (7 steps) on 16 vCPUs (Intel Xeon), summing to 6.1 min."]}}